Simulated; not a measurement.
{"formula": "MoFeB", "space_group": "Pmma", "property": "a calculation that gave no result", "of": {"calculation": "magnetocrystalline anisotropy", "settings": {"functional": "r2SCAN", "self-consistent": false}}, "method": {"name": "magnetocrystalline anisotropy, for the crystal as relaxed in r²SCAN", "program": "dft"}, "notes": ["The remaining notes are on the crystal's structure and ground state.", "r²SCAN puts the magnetic metals Cr, Fe and Co too low in energy beside many of their compounds, so one that has been made can seem unstable, most of all where that element is among its competing phases.", "A non-collinear magnetic order, of which none was calculated, may be lower.", "r²SCAN can give a metal moments that are too large, or that the real one lacks, and can choose the wrong order."], "caution": "The crystal's structure or ground state is in some doubt; see the notes after the results.", "structure": {"cell": {"a": 10.277, "b": 3.099, "c": 5.946}, "sites": [["Mo", "2e", 0.25, 0, 0.1447], ["Mo", "4i", 0.0454, 0, 0.7673], ["Fe", "2f", 0.25, 0.5, 0.8003], ["Fe", "4j", 0.1224, 0.5, 0.4323], ["B", "2e", 0.25, 0, 0.5517], ["B", "4j", 0.0866, 0.5, 0.0523]], "relaxed_in": "r²SCAN", "starting_structure": "a calculated one from the Alexandria database"}, "ground_state": {"method": "r²SCAN", "program": "dft", "energy_above_hull_meV_per_atom": 61, "magnetic_order": "antiferromagnetic"}, "notes_on_the_results": {"notes": ["The anisotropy is not settled, since spin–orbit coupling cants the spins or mixes the levels too strongly for second variation to hold. Second variation gives K = 50.95 MJ/m³, which isn't given as a value. Spin–orbit coupling is added to the collinear state by second variation. In r²SCAN the spin moments within atomic spheres are Mo1 ±0.06, Fe1 ±2.02, Fe2 ±2.10 μB. The finest k-mesh has 1,728 points, with 111 empty bands and a smearing of 0.1 eV.", "The remaining notes are on the crystal's structure and ground state.", "Another structure of this formula, one built by analogy with a form of WFeB, in space group Pnma, lies 17 meV per atom below the crystal."]}, "run_times": {"this_calculation": ["r²SCAN single point with force-theorem magnetic anisotropy, 2 runs (18 atoms, 216 k-points, spin-polarised): 2.8 min and 8.9 min (1,728-point k-mesh for the non-self-consistent bands) on 16 vCPUs (Intel Xeon).", "pymatgen, Ewald sums of magnetic dipoles: 2 s on 4 vCPUs (AMD EPYC).", "Together these used 3.1 vCPU-hours."]}}